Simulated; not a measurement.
{"formula": "Sc2Au", "space_group": "P-62m", "property": "optical response and colour of a metal", "method": {"name": "r²SCAN", "program": "dft", "known_error": "In our tests on 21 metals, its reflectance near 633 nm missed the measured one by 4 percentage points in the median, but by 19 to 28 in copper, TiN and AuAl₂, and in an earlier test by 38 in VN."}, "notes": ["The spectrum is that of independent particles, without local fields or spin–orbit coupling. The free electrons' damping isn't calculated, but taken as 0.1 eV. The transitions between bands are smeared by 0.1 eV, and their lifetimes, which would smooth peaks and dips, are left out.", "A reflectance is a flat surface's at normal incidence, and the colour is that of its mirror reflection in daylight. They and ε are means over polarisations. The film is free-standing and has that mean ε, and the sunlight is AM1.5G. The sphere is far smaller than the wavelength, and a value for a range is a mean over photon energy. The dip is the lowest clear local minimum from 390 to 750 nm, and its place is only rough.", "r²SCAN puts the filled d bands of Au too high, so any transitions from them begin too low, in a true metal by some tenths of an eV.", "The lowest plasmon is taken as the first energy at which ε₁ rises through zero with an ε₂ under 2, or under 5 if that zero is sharp. The strongest peak of energy loss can lie far higher. Over 8 eV ε₁ often grazes zero, so the plasmon can be many eV wide, and another zero could have counted. Its energy hasn't been tested against measurement."], "caution": "The crystal's structure or ground state is in some doubt; see the notes after the results.", "structure": {"cell": {"a": 6.993, "c": 4.584}, "sites": [["Sc", "3f", 0.4106, 0, 0], ["Sc", "3g", 0.7427, 0, 0.5], ["Au", "1a", 0, 0, 0], ["Au", "2d", "1/3", "2/3", 0.5]], "relaxed_in": "r²SCAN", "starting_structure": "a calculated one from the Alexandria database"}, "values": {"unscreened_plasma_energy_of_free_electrons_eV": 1.97, "least_unscreened_plasma_energy_over_polarisations_eV": 1.85, "polarisation_of_plasmon_and_onset": "none, as they are those of the mean ε", "lowest_plasmon_eV": 12.83, "interband_onset_eV": null, "reflectance_percent": {"450 nm": 44, "550 nm": 39, "633 nm": 50, "650 nm": 53}, "permittivity_at_633_nm": {"ε1": -3.2, "ε2": 12}, "dip_in_reflectance": {"wavelength_nm": 540, "reflectance_percent": 39}, "interband_ε2": {"0.5 eV": 43, "0.75 eV": 34, "1 eV": 37, "1.25 eV": 31, "1.5 eV": 24, "2 eV": 11, "3 eV": 11, "5 eV": 3.9}, "plasmonic_quality_−ε1/ε2_at_633_nm": 0.27, "colour_CIELAB": {"L*": 71, "a*": 7, "b*": -2, "C*": 7}, "sunlight_absorbed_by_an_opaque_piece_percent": 48, "daylight_through_a_10_nm_film_percent": 39, "width_of_hyperbolic_range_eV": 0.0, "absorption_of_a_small_sphere_in_water_um2_per_um3": {"400 to 700 nm": 18, "700 to 1350 nm": 5.6}, "mean_interband_ε2_from_800_to_2500_nm": 34}, "ground_state": {"method": "r²SCAN", "program": "dft", "energy_above_hull_meV_per_atom": 68, "magnetic_order": "none"}, "notes_on_the_results": {"notes": ["The free electrons' plasma energy is 1.97 eV (2.0 across c and 1.8 along c). The mean ε₁ first rises through zero at 0.22 eV, but with an ε₂ of 59 that is too damped to count as a plasmon. The lowest zero that is sharp, or has little loss, is the plasmon at 12.83 eV. By axis, the lowest plasmons are: none under 8 eV (a zero at 0.22 eV is too damped) across c and 4.41 eV (a zero at 0.20 eV is too damped) along c.", "Up to 8 eV, the mean ε₂ of the transitions between bands has local peaks of 44 at 0.5 eV, 13 at 2.7 eV and 11 at 6.1 eV. It is already over 1 at 0.3 eV, the lowest energy that is looked at, so no onset is given. A clear window, in which it stays under 1 just above the plasmon, is looked for only where the plasmon lies under 5 eV.", "At 633 nm, by axis, ε is −6.3 + 13i across c and 3.1 + 8.2i along c. Depending on the polarisation, it reflects 59% across c and 33% along c, a contrast of 25 points by the unrounded values.", "Between 0.5 and 5 eV, a small sphere of it in water absorbs with its most prominent peak at 4.40 eV, where its cross-section for each volume is 81 μm² per μm³ and ε is −2.4 + 5.2i for the polarisation that absorbs most. The sphere's plasmon needs ε₁ near −3.5 and a small ε₂.", "From 1.24 eV to 2.19 eV, ε₁ is negative for one polarisation and positive for another, and that is the widest of several such stretches. But to count as hyperbolic it has to be larger in size than ε₂ in both, and no such range is 0.05 eV wide. Within that stretch it comes nearest at 1.98 eV, where ε is −5.9 + 13i across c and 3.7 + 7.8i along c.", "The remaining notes are on the crystal's structure and ground state.", "The crystal lies 68 meV per atom above another structure of this formula, one from the Materials Project in space group Pnma."]}, "run_times": {"this_property": ["r²SCAN single point with independent-particle optics (9 atoms, 490 k-points, 149 bands, k·p interpolation between the k-points): 3.8 min on 4 vCPUs (Intel Xeon)."]}}